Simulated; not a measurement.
{"formula": "KCuCrF6", "space_group": "Pnma", "property": "orbital make-up of the electronic states", "method": {"name": "r²SCAN+U (U = 3 eV on Cu and 1 eV on Cr), with Löwdin's projections of the states", "program": "our DFT code", "known_error": "In our tests on eleven compounds of Cr to Ni, VASP's U, which acts on other orbitals than our DFT code's, gave the d states 1 to 9 points more of the valence edge, in one made the lowest empty state another band's, and moved the d states' centre up by up to 0.4 eV and the anion's p down by up to 0.6 in the five where those were compared, while another choice of orbitals often changes a share by 10 to 60% of itself."}, "notes": ["Our DFT code projects the states on free atoms' orbitals, made orthogonal by Löwdin's method, and our own script averages over energy, so counts and shares are approximate.", "A shell's centre is the mean energy of the middle 80% of its filled states, over all its element's atoms, and its marks are the means around their 10% and 90% points. Its count includes its share of the bonds, so a formally empty shell has one too.", "What a shell has below the lowest energy that is counted, as in the 2s bands of N, O and F, is left out, so its count can be short.", "Energies are from the valence-band top, and states are counted down to −12 eV, or −17 for K 3p. A shell may have gaps between its marks, so its centre is a mean and needn't be a level. Weight in a distant band can pull a mark far out, and the centre too.", "The U lowers the filled states of the shell that it acts on and raises the empty ones, so these figures depend on its size.", "The shares of the highest filled and the lowest empty state are means over any states that are degenerate with them. Those within 0.3 eV can differ, since a flatter band nearby can outweigh that state.", "The rest of the states lies in shells that aren't named, such as most elements' outer s, or in no orbital, as between the atoms. Most metals' empty p shells aren't projected on, so their neighbours' counts and shares take in part of that weight.", "The remaining notes are on the crystal's structure and ground state.", "A measured crystal that otherwise matches it is reported with a distortion to a lower symmetry, which the calculated one lacks.", "In our tests on five chlorides and bromides, the gap in r²SCAN with a U was up to 1.5 eV too narrow. We have tested no fluoride, whose gap may be several eV too narrow.", "r²SCAN+U can choose the wrong magnetic order, or give one to a crystal that really has none."], "caution": "The crystal's structure or ground state is in some doubt; see the notes after the results.", "structure": {"cell": {"a": 6.718, "b": 7.279, "c": 9.881}, "sites": [["K", "4c", 0.0009, 0.25, 0.3866], ["Cu", "4c", 0.1767, 0.25, 0.7364], ["Cr", "4a", 0, 0, 0], ["F", "4c", 0.0866, 0.25, 0.0211], ["F", "4c", 0.417, 0.25, 0.833], ["F", "8d", 0.1127, 0.5044, 0.8234], ["F", "8d", 0.2484, 0.067, 0.5721]], "relaxed_in": "r²SCAN+U (U = 3 eV on Cu and 1 eV on Cr)", "starting_structure": "a measured one from the Crystallography Open Database"}, "values": {"filled_shells": {"K 3p": {"electrons_per_atom": 6.0, "centre_eV": -11.35, "lower_mark_eV": -11.4, "upper_mark_eV": -11.3}, "Cu 3d": {"electrons_per_atom": 9.1, "centre_eV": -3.6, "lower_mark_eV": -5.8, "upper_mark_eV": -1.7}, "Cr 3d": {"electrons_per_atom": 3.9, "centre_eV": -2.13, "lower_mark_eV": -5.5, "upper_mark_eV": -0.1}, "F 2p": {"electrons_per_atom": 5.7, "centre_eV": -3.76, "lower_mark_eV": -5.6, "upper_mark_eV": -2.1}}, "shares_within_0.3_eV_of_the_valence_band_top_percent": {"Cr 3d": 66, "F 2p": 28, "Cu 3d": 2, "the rest": 4}, "shares_within_0.3_eV_of_the_conduction_band_bottom_percent": {"Cu 3d": 79, "F 2p": 16, "Cr 3d": 1, "the rest": 4}, "shares_of_the_highest_filled_state_percent": {"Cr 3d": 61, "F 2p": 32, "Cu 3d": 4, "the rest": 3}, "shares_of_the_lowest_empty_state_percent": {"Cu 3d": 80, "F 2p": 14, "Cr 3d": 2, "the rest": 4}}, "ground_state": {"method": "r²SCAN+U", "program": "our DFT code", "energy_above_hull_meV_per_atom": 0, "magnetic_order": "antiferromagnetic"}, "notes_on_the_results": {"notes": ["The highest energy at which K 3p holds most of the states is −11.30 eV, and the next band begins 3.90 eV above that.", "The remaining notes are on the crystal's structure and ground state.", "The crystal's relaxation began in space group P2_1/c with 36 atoms in the primitive cell, and ended within 0.03 Å of the higher symmetry of space group Pnma.", "The electrons with a U may settle in several states, and this is the lowest that a search found in this cell."]}, "run_times": {"this_property": ["Our DFT code, r²SCAN+U single point with density of states (72 atoms, 36 k-points, 240-point k-mesh for the density of states, spin-polarised): 23 min on 16 vCPUs (AMD EPYC)."]}}